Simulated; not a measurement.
{"formula": "Cs3KZn2H8", "space_group": "P-3m1", "property": "refractive index and optical absorption", "method": {"name": "r²SCAN by independent particles, moved to HSE06's gap, without excitons, local fields, phonons or spin–orbit coupling", "program": "dft", "known_error": "In our tests on 54 crystals with direct gaps over 1.2 eV, it missed the refractive index measured below the gap by 3% on average, while Abbe numbers were about a quarter too high, and absorption near the edge was often only half the measured."}, "notes": ["The remaining notes are on the crystal's structure and ground state.", "The gap in r²SCAN is typically 20 to 30% too narrow, by our tests."], "structure": {"cell": {"a": 6.314, "c": 8.366}, "sites": [["Cs", "1a", 0, 0, 0], ["Cs", "2d", "1/3", "2/3", 0.3089], ["K", "1b", 0, 0, 0.5], ["Zn", "2d", "1/3", "2/3", 0.7586], ["H", "2d", "1/3", "2/3", 0.9519], ["H", "6i", 0.192, 0.808, 0.6863]], "relaxed_in": "r²SCAN", "starting_structure": "a calculated one from the Alexandria database"}, "values": {"refractive_index_at_long_wavelengths": 1.72, "electronic_permittivity": 2.96, "refractive_index_at_589_nm": 1.76, "birefringence_at_long_wavelengths": 0.005, "birefringence_at_589_nm": 0.005, "abbe_number": 24, "onset_of_direct_absorption_at_1_per_μm_eV": 5.02, "onset_above_band_gap_eV": 0.28, "onset_of_direct_absorption_at_10_per_μm_eV": 5.25, "direct_absorption_at_589_nm_per_μm": 0, "efficiency_of_an_ideal_solar_cell_0.5_μm_thick_by_direct_absorption_percent": 0.0}, "ground_state": {"method": "r²SCAN", "program": "dft", "energy_above_hull_meV_per_atom": 21, "magnetic_order": "none"}, "notes_on_the_results": {"notes": ["Every transition is moved up by 0.62 eV, which makes the least direct gap 4.91 eV, as in HSE06. The band gap in HSE06 is 4.74 eV, and without phonons nothing is absorbed between the two.", "The transition across r²SCAN's least direct gap, at Γ, is weak: its Kane energy 2|p|²/m is 0.06 eV, as a mean over polarisations (0.00 across c and 0.18 along c). The first transition at that point whose mean Kane energy is 1 eV or more lies 0.35 eV higher.", "The polarisations' onsets lie close together: their spread, from where one reaches 1 per μm to where all do, is 0.03 eV.", "Up to 12 eV, the mean ε₂, smoothed by 0.1 eV, has a peak of 4.6 at 6.3 eV.", "The onsets share the error of HSE06's gap. In our tests on crystals other than halides to which it gave 4 to 6 eV, HSE06 missed 14 measured band gaps by 0.4 eV on average, nearly always too narrow, and 28 edges of absorption by as much, either way."]}, "run_times": {"this_property": ["HSE06 single point with band energies (14 atoms, 18 k-points, bands at 2 k-points): 10 s on 16 vCPUs (Intel Xeon).", "r²SCAN single point with independent-particle optics (14 atoms, 72 k-points, 90 bands, k·p interpolation between the k-points): 38 s on 4 vCPUs (Intel Xeon).", "r²SCAN single point with independent-particle optics (14 atoms, 72 k-points, 1 k-point for the optics, 30 empty bands): 12 s on 4 vCPUs (Intel Xeon).", "Together these used 6.0 vCPU-minutes."]}}